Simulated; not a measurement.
{"formula": "SnS2", "space_group": "P6_3mc", "property": "point defect", "of": {"defect": "P on S's site", "site": ["S", "2a", 0, 0, 0.1227]}, "method": {"name": "r²SCAN+rVV10 supercell at one k-point, searched from several starting structures in PBEsol, corrected for its size, and set against HSE06's band edges", "program": "VASP 6.6.1, with our DFT code for the band edges and the permittivity, and pydefect 0.10.1 for the correction", "known_error": "Twenty-four acceptors' levels were 0.26 eV from measured ones on average, and mostly too deep; formation energies were 0.5 eV off for Schottky and Frenkel pairs, nearly all in halides, and a like calculation of neutral oxygen vacancies was 0.8 eV off."}, "notes": ["Charges from +3 to −1 were calculated, in a supercell of 54 atoms whose images lie 11.0 Å apart. There, at one mean-value k-point, away from Γ, VASP relaxed 16 defect structures with PBEsol, and then, with r²SCAN+rVV10, the best at each charge that the defect held. A relaxation stops, often at its first step in the second functional, once it is predicted to gain under 4 meV more in the first or 8 meV in the second, and that gain is counted. One that runs out of steps may have up to 50 meV left. The size correction (after Kumagai and Oba) uses a static permittivity of 5.5 to 16.8 by axis. Of two sites it is on the one that is lowest at a charge of −1, by 0.02 eV in PBEsol. Its other charges were started only there, and on another site its levels may differ.", "The remaining notes are on the crystal's structure and ground state.", "The gap in r²SCAN+rVV10 is typically 20 to 30% too narrow, by our tests."], "caution": "Some of these results are doubtful; see the notes after them.", "structure": {"cell": {"a": 3.661, "c": 11.943}, "sites": [["Sn", "2b", "1/3", "2/3", 0], ["S", "2a", 0, 0, 0.1227], ["S", "2b", "1/3", "2/3", 0.3774]], "relaxed_in": "r²SCAN+rVV10", "starting_structure": "a calculated one from the Materials Project"}, "values": {"host_band_gap_eV": 2.15, "stable_charges": [3, 0, -1], "further_charges_may_be_stable": true, "transition_levels": [{"charges": "+3/0", "above_valence_band_eV": 1.19, "below_conduction_band_eV": 0.96}, {"charges": "0/-1", "above_valence_band_eV": 1.2, "below_conduction_band_eV": 0.95}], "formation_energy_with_fermi_level_at_valence_band_top_eV": {"+3": -1.71, "+2": -0.41, "+1": 0.76, "0": 1.85, "-1": 3.05}, "formation_energy_with_fermi_level_in_mid_gap_eV": null, "growth_for_these_energies": {"favours_the_defect": "most", "chemical_potentials_from_elements_at_0_K_eV": {"P": -0.06, "S": -0.52}, "in_equilibrium_with": ["solid Sn₂S₃ from the Materials Project", "solid Sn₂P₂S₆ from the Materials Project"]}, "unpaired_electrons": {"+3": 0, "0": 1, "-1": 0}, "capture_of_a_carrier": {"charge_before": -1, "captures": "hole", "zero_phonon_line_eV": 1.2, "relaxation_energy_eV": 0.39, "mean_phonon_energy_meV": 23, "huang_rhys_factor": 17.1, "classical_barrier_to_nonradiative_capture_eV": 0.43, "emission_peak_if_radiative_eV": 0.81, "emission_width_at_300_K_eV": 0.34}}, "ground_state": {"method": "r²SCAN+rVV10", "program": "our DFT code", "energy_above_hull_meV_per_atom": 0, "magnetic_order": "none"}, "notes_on_the_results": {"notes": ["Aligned by the mean electrostatic potential, HSE06's valence-band top lies 0.39 eV below r²SCAN+rVV10's, and its conduction-band bottom 0.19 eV above r²SCAN+rVV10's, whose gap is 1.57 eV with the supercell's settings. These values leave out spin–orbit coupling, which hardly changes the ground state's gap. Unless it is said below, a deep level stays put while those edges move, so its depth changes by that edge's shift.", "The level (+3/0) takes more than one electron at once (negative U), and there the charge +2 lies 0.11 eV higher and +1 lies 0.10 eV higher.", "At a charge of −1, it has 3 Sn at 2.56 Å, where S had 3 Sn at 2.57 Å. At a charge of 0, with one unpaired electron and 51% of the atoms' spin on one P, it has 3 Sn at 2.57 Å, where S had 3 Sn at 2.57 Å. At a charge of +3, it has 2 S at 2.12 to 2.15 Å, where S had 3 Sn at 2.57 Å (of which 3 Sn are now 3.16 to 3.97 Å away), and lies 1.5 Å off the site.", "At a charge of +1 it or the atoms near it can rearrange, but the best such structure that was found misses being stable by 0.10 eV where it comes nearest: it has 1 S at 2.17 Å and 2 Sn at 2.59 to 2.75 Å, where S had 3 Sn at 2.57 Å (of which 1 Sn is now 2.87 Å away), and lies 0.5 Å off the site, and one S atom has moved 1.0 Å towards the defect's site.", "At a charge of −1 the defect can capture a hole from the valence-band top, which frees 1.20 eV. The atoms then move, by 2.6 amu^½ Å in mass-weighted distance, and give 0.39 eV to phonons, so the emission peaks at 0.81 eV. Of that relaxation, 0.13 eV is the correction for the cell's size, mostly for the ions' polarisation beyond it. The motion and its forces are only those within the cell. By the forces that set off that motion, the phonons' mean energy is 23 meV, and so the Huang–Rhys factor is 17. That makes the band 0.22 eV wide at half its height in the cold, and 0.34 eV at 300 K. The two states' parabolas cross 0.43 eV up, which is the classical barrier to capture without light. Any error in HSE06's gap passes into these energies. Stiff modes rule the phonons' mean energy, so the Huang–Rhys factor is a lower bound. In our tests in GaN, this method's emission peaks were 0.15 to 0.9 eV too low.", "At a charge of −1 at least one starting structure didn't settle, or rearranged the whole cell, and is left out.", "These numbers aren't settled, and are only for information. In mid-gap the formation energy came out at 1.52 eV.", "With the Fermi level less than 0.57 eV above the valence-band top its energy is below zero, so it would form until it had pushed the Fermi level back.", "No charge more positive than +3 was calculated, though it may reach one, so a level may be missing, and the formation energy too high. Only the nearest neighbours are listed, so longer bonds may be left out."]}, "run_times": {"this_property": ["Our DFT code, r²SCAN single point, 2 runs (6 atoms): 9 s (98 k-points) and 13 s (400 k-points) on 4 vCPUs (Intel Xeon).", "Our DFT code, r²SCAN single point with band energies, 4 runs (6 atoms): from 7 s (192 k-points, bands at 4 k-points) to 19 s (98 k-points, bands at 64 k-points) on 4 vCPUs, summing to 45 s.", "Our DFT code, HSE06 single point with band energies (6 atoms, 98 k-points, bands at 4 k-points): 38 s on 16 vCPUs (AMD EPYC).", "Our DFT code, r²SCAN DFPT Γ-point phonons, permittivity and Born charges with their ground state (6 atoms, 192 k-points, further k-points of its own for the field's response): 18 s on 16 vCPUs (AMD EPYC).", "pydefect, finite-size charge corrections, 18 runs: 2 to 3 s each on 4 vCPUs, summing to 43 s.", "Its runs, timed or not, include those on the perfect crystal, and any on an element, but not those behind its hull of competing phases."]}}